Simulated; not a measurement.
{"formula": "CaFeZr2N4", "space_group": "Cmcm", "property": "electric field gradients and quadrupole couplings", "method": {"name": "r²SCAN", "program": "dft", "known_error": "In our tests on 74 crystals, none a known magnet or with a U, 83 quadrupole couplings lay typically 10% from the measured ones, but small ones can be far off, and in four salts with nearly degenerate d orbitals Fe's Mössbauer splittings were mostly 1.6 to 3 times too large."}, "notes": ["The gradients are for atoms at rest. Vzz is the tensor's principal value of largest size. A coupling is the size of eQVzz/h, for the isotope's tabulated quadrupole moment Q (Stone, IAEA, INDC(NDS)-0833, 2021). A site's number counts its element's sites in the structure's order.", "The gradients are those of the magnetic state, whose order, uneven filling of the orbitals or slight distortion can give a site a gradient or an asymmetry that the structure's symmetry forbids. Where it makes a site's atoms differ, the largest is given. An NQR line leaves out the hyperfine field of that order, which would split it.", "The remaining notes are on the crystal's structure and ground state.", "r²SCAN can give a metal moments that are too large, or that the real one lacks, and can choose the wrong order."], "caution": "Some of these results are doubtful; see the notes after them.", "structure": {"cell": {"a": 3.249, "b": 11.044, "c": 11.209}, "sites": [["Ca", "4c", 0, 0.1017, 0.25], ["Fe", "4c", 0, 0.8349, 0.25], ["Zr", "8f", 0, 0.3683, 0.0477], ["N", "4a", 0, 0, 0], ["N", "4c", 0, 0.4319, 0.25], ["N", "8f", 0, 0.2645, 0.612]], "relaxed_in": "r²SCAN", "starting_structure": "a calculated one from the Alexandria database"}, "values": {"sites": {"Ca": {"Vzz_1e21_V_per_m2": 2.05, "asymmetry": 0.6, "isotope": "43Ca", "quadrupole_coupling_size_MHz": 2.02, "highest_NQR_line_MHz": 0.417}, "Fe": {"Vzz_1e21_V_per_m2": 4.14, "asymmetry": 0.68}, "Zr": {"Vzz_1e21_V_per_m2": 2.12, "asymmetry": 0.44, "isotope": "91Zr", "quadrupole_coupling_size_MHz": 9.04, "highest_NQR_line_MHz": 2.62}, "N1": {"Vzz_1e21_V_per_m2": 1.69, "asymmetry": 0.72, "Vzz_axis": "at 85° to its shortest bond (to Zr)", "isotope": "14N", "quadrupole_coupling_size_MHz": 0.838, "highest_NQR_line_MHz": 0.779}, "N2": {"Vzz_1e21_V_per_m2": 0.91, "asymmetry": 0.65, "Vzz_axis": "at 38° to its shortest bond (to Fe)", "isotope": "14N", "quadrupole_coupling_size_MHz": 0.451, "highest_NQR_line_MHz": 0.412}, "N3": {"Vzz_1e21_V_per_m2": 0.78, "asymmetry": 0.51, "Vzz_axis": "at 72° to its shortest bond (to Fe)", "isotope": "14N", "quadrupole_coupling_size_MHz": 0.386, "highest_NQR_line_MHz": 0.338}}}, "ground_state": {"method": "r²SCAN", "program": "dft", "energy_above_hull_meV_per_atom": 48, "magnetic_order": "antiferromagnetic"}, "notes_on_the_results": {"notes": ["By Löwdin's projections, N1's p orbital along the axis of Vzz holds 1.41 electrons, and the two across it 1.43 each on average; N2's p orbital along the axis of Vzz holds 1.43 electrons, and the two across it 1.46 each on average; N3's p orbital along the axis of Vzz holds 1.43 electrons, and the two across it 1.44 each on average. These counts move charge from anions to cations, so they compare only between sites with like neighbours, and to about 0.03 electron. In our tests an imbalance of under 0.2 electron followed the gradient poorly.", "At Ca, Fe and Zr, a coarser mesh of k-points may change the gradient by up to a quarter, or by 0.04 × 10²¹ V/m² where it is small.", "The remaining notes are on the crystal's structure and ground state.", "In its magnetic order, a distortion shifts atoms by up to 0.03 Å, which is averaged out in the structure that is given.", "Without a U, r²SCAN may turn an insulating nitride with moments into a metal: in our tests HSE06 opened a gap of over 0.3 eV in 12 of 40 such metals."]}, "run_times": {"this_property": ["r²SCAN single point with electric field gradients, 2 runs (32 atoms, spin-polarised): 99 s (126 k-points) and 3.0 min (252 k-points) on 16 vCPUs (Intel Xeon).", "r²SCAN single point (32 atoms, 320 k-points, spin-polarised): 2.6 min on 16 vCPUs (AMD EPYC).", "Together these used 1.9 vCPU-hours."]}}